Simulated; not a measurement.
{"formula": "NaSm3GeS7", "space_group": "P6_3", "property": "band gap under pressure", "method": {"name": "r²SCAN, from cells of slightly less and more volume with the shape and atoms relaxed, at 0 K", "program": "our DFT code", "known_error": "In our tests of r²SCAN on nine mostly stiff crystals without moments, the gap's dE/d ln V was on average 1.0 eV from the measured one and its dE/dP 7 meV per GPa, though a soft crystal's error per GPa can be many times that; none of those tests used our PAW files with 4f in the core."}, "notes": ["With 4f held in the core, the band edges are those of the other electrons, and the real crystal may have a 4f level between them.", "The remaining notes are on the crystal's structure and ground state.", "Sm is calculated as trivalent, with its 4f electrons held in the core, so their moment and levels are left out. Its PAW file is pslibrary's, regenerated with an added f projector that was set by agreement with VASP.", "Sm's empty 4f level may really lie below the conduction band, and narrow the gap.", "The gap in r²SCAN is usually too narrow, unless a real 4f level lies inside it."], "structure": {"cell": {"a": 10.135, "c": 5.831}, "sites": [["Na", "2a", 0, 0, 0], ["Sm", "6c", 0.1298, 0.361, 0.2769], ["Ge", "2b", "1/3", "2/3", 0.8605], ["S", "2b", "1/3", "2/3", 0.4856], ["S", "6c", 0.0951, 0.2595, 0.7474], ["S", "6c", 0.1046, 0.5849, 0.017]], "relaxed_in": "r²SCAN", "starting_structure": "a calculated one from the Materials Project"}, "values": {"gap_slope_with_pressure_meV_per_GPa": -33.8, "gap_slope_with_log_volume_eV": 2.29, "least_direct_gap_slope_with_log_volume_eV": 1.86, "hydrostatic_bulk_modulus_GPa": 67.8}, "ground_state": {"method": "r²SCAN", "program": "our DFT code", "energy_above_hull_meV_per_atom": 18, "band_gap_eV": 2.45, "magnetic_order_without_4f_moments": "none"}, "notes_on_the_results": {"notes": ["With 2% less and more volume (steps of 0.02 in ln V), and the shape and atoms relaxed, the pressure changes by +1.43 and −1.28 GPa, which is a bulk modulus of 67.8 GPa. Each 1% of volume changes a by 0.30% and c by 0.41%.", "The r²SCAN gap changes by −43 meV when squeezed and by +48 meV when stretched, so dE/d ln V is 2.29 eV and dE/dP is −33.8 meV per GPa.", "The least direct gap changes by −35 meV when squeezed and by +40 meV when stretched, so its dE/d ln V is 1.86 eV and its dE/dP is −27.4 meV per GPa."]}, "run_times": {"this_property": ["Our DFT code, r²SCAN relaxation in a fixed cell, 7 runs (24 atoms, 112 k-points): from 31 s (3 steps) to 65 s (5 steps) on 16 vCPUs (AMD EPYC), summing to 5.2 min.", "Our DFT code, r²SCAN single point with band energies, 3 runs (24 atoms, 36 k-points, bands at 35 k-points): 11 to 22 s each on 16 vCPUs (AMD EPYC), summing to 51 s.", "Together these used 97 vCPU-minutes."]}}